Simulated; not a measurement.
{"formula": "RuRh2Pt6", "space_group": "C2/m", "property": "Bader charges", "method": {"name": "r²SCAN, with Bader's analysis of the density", "program": "our DFT code", "known_error": "In our tests on over 100 crystals, our DFT code's and VASP's mean charges of an element differed by 0.01 e in the median, and by about 0.3 e at most, in perchlorates, where our DFT code's match a calculation with all the electrons."}, "notes": ["A Bader charge is not an oxidation state: in a salt it's usually smaller, and in an alloy it also counts how the atoms share the space.", "Our own script averages the atoms' charges, and gives any maximum of the density on a bond between two like atoms of a non-metal or metalloid to those atoms.", "Electrons between the atoms, as in an electride, count as an atom's unless the density has a maximum there.", "The values leave out spin–orbit coupling.", "The remaining notes are on the crystal's structure and ground state.", "The magnetic orders were compared without spin–orbit coupling, which is strong on Ru, and can change which is lowest.", "r²SCAN can give a metal moments that are too large, or that the real one lacks, and can choose the wrong order."], "structure": {"cell": {"a": 8.72, "b": 3.895, "c": 8.259, "beta": 108.53}, "sites": [["Ru", "2a", 0, 0, 0], ["Rh", "4i", 0.3341, 0, 0.4471], ["Pt", "4i", 0.001, 0, 0.3341], ["Pt", "4i", 0.3336, 0, 0.1103], ["Pt", "4i", 0.3343, 0, 0.7767]], "relaxed_in": "r²SCAN", "starting_structure": "a calculated one from the Alexandria database"}, "values": {"mean_charges_e": {"Ru": 0.54, "Rh": 0.21, "Pt": -0.16}, "mean_basin_volumes_Å3": {"Ru": 13.1, "Rh": 13.6, "Pt": 15.5}}, "ground_state": {"method": "r²SCAN", "program": "our DFT code", "energy_above_hull_meV_per_atom": 24, "magnetic_order": "antiferromagnetic"}, "notes_on_the_results": {"notes": ["The remaining notes are on the crystal's structure and ground state.", "Spin–orbit coupling takes the ground state's largest spin moment from 1.14 to 0.68 μB."]}, "run_times": {"this_property": ["Our DFT code, r²SCAN single point with Bader charges (18 atoms, 360 k-points, spin-polarised): 2.0 min on 16 vCPUs (AMD EPYC)."]}}